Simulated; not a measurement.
{"formula": "C7H13CoN12", "space_group": "P-1", "property": "band gap", "method": {"name": "HSE06, without phonons or spin–orbit coupling, but for the values that name the coupling", "program": "dft", "known_error": ""}, "notes": ["If this gap lies between the filled and the empty d levels of Co, HSE06 may overstate it, since in pyrite it sets such levels over 1 eV farther apart than GW does (Zhang and Jiang, 2021, Front. Chem. 9, 747972).", "Coordinates of k are in the reciprocal axes of the conventional cell.", "The remaining notes are on the crystal's structure and ground state.", "r²SCAN makes azides too stable beside N₂. So an azide can seem stable though the real one would release energy by giving off N₂."], "structure": {"cell": {"a": 6.165, "b": 6.771, "c": 14.953, "alpha": 83.98, "beta": 79.12, "gamma": 85.46}, "sites": [["Co", "2i", 0.22, 0.3544, 0.2238], ["C", "2i", 0.0107, 0.0324, 0.1803], ["C", "2i", 0.084, 0.2167, 0.5479], ["C", "2i", 0.121, 0.4104, 0.6684], ["C", "2i", 0.134, 0.7084, 0.444], ["C", "2i", 0.1676, 0.097, 0.0937], ["C", "2i", 0.2137, 0.2791, 0.6048], ["C", "2i", 0.2149, 0.5765, 0.3791], ["N", "2i", 0.048, 0.7892, 0.7685], ["N", "2i", 0.091, 0.5188, 0.3229], ["N", "2i", 0.102, 0.5599, 0.1428], ["N", "2i", 0.1781, 0.5828, 0.0632], ["N", "2i", 0.2439, 0.6133, 0.9856], ["N", "2i", 0.3135, 0.1387, 0.3094], ["N", "2i", 0.3452, 0.1942, 0.1233], ["N", "2i", 0.42, 0.8275, 0.6006], ["N", "2i", 0.4255, 0.2196, 0.8752], ["N", "2i", 0.4498, 0.16, 0.3538], ["N", "2i", 0.4657, 0.3698, 0.8338], ["N", "2i", 0.4955, 0.5274, 0.7903], ["H", "2i", 0.0937, 0.9207, 0.2223], ["H", "2i", 0.0851, 0.206, 0.0503], ["H", "2i", 0.1201, 0.8284, 0.7023], ["H", "2i", 0.1361, 0.0302, 0.8338], ["H", "2i", 0.1627, 0.6984, 0.797], ["H", "2i", 0.1526, 0.1125, 0.4983], ["H", "2i", 0.2171, 0.4584, 0.7147], ["H", "2i", 0.2414, 0.7491, 0.4878], ["H", "2i", 0.2358, 0.972, 0.0545], ["H", "2i", 0.3847, 0.2249, 0.6007], ["H", "2i", 0.3844, 0.5161, 0.3703], ["H", "2i", 0.4495, 0.0854, 0.1475], ["H", "2i", 0.4405, 0.2726, 0.07]], "relaxed_in": "r²SCAN+rVV10", "starting_structure": "a measured one from the Crystallography Open Database"}, "values": {"band_gap_eV": 3.6, "gap_type": "indirect, but nearly direct", "valence_top_at": "zone-boundary point k = (0.5, 0.5, 0.5)", "conduction_bottom_at": "Γ", "least_direct_gap_eV": 3.61, "least_direct_gap_at": "zone-boundary point k = (0.5, 0.5, 0.5)", "band_gap_with_spin_orbit_eV": 3.6}, "ground_state": {"method": "r²SCAN+rVV10", "program": "dft", "energy_above_hull_meV_per_atom": 262, "band_gap_eV": 2.22, "magnetic_order": "none"}, "notes_on_the_results": {"notes": ["Spin–orbit coupling doesn't change the gap in r²SCAN on this structure, and so is taken not to change HSE06's."]}, "run_times": {"this_property": ["HSE06 single point with band energies (66 atoms, 16 k-points, bands at 6 k-points): 81 s on 32 vCPUs (Intel Xeon).", "r²SCAN single point, 2 runs (66 atoms): 12 s (72 k-points) and 13 s (24 k-points) on 16 vCPUs.", "r²SCAN single point with band energies, 2 runs (66 atoms, 24 k-points): 51 s (bands at 51 k-points) and 98 s (bands at 104 k-points) on 16 vCPUs (Intel Xeon).", "r²SCAN+SOC single point with band energies (66 atoms, 24 k-points, with a search for the band edges over many further k-points): 57 s on 16 vCPUs (Intel Xeon).", "Together these used 1.7 vCPU-hours.", "Of these, the runs added for a study of the band edges with spin–orbit coupling (methods run: r²SCAN, r²SCAN+SOC) used 62 vCPU-minutes.", "A calculation may also rest on runs that weren't added for it."]}}